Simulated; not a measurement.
{"series": "the step X–H → bare X + H in a nearby bond (X is the site's own atom), at the dangling bonds in a stack of HfO₂ on GaAs(110)", "what_changes": "the site", "about": "These values are gathered from the members' own records, and the series may have further members that aren't given here. A pair of members is compared in the methods that have both. The methods disagree on it if two put it in opposite orders, each by more than any stated margin, and it's otherwise too close to tell if one is within that margin. Signs are counted likewise. A percentage is null where the mean size is within the margin. Agreement between methods doesn't show that they're right.", "quantities": [{"quantity": "the barrier from the start, in eV", "methods_and_checks": ["Plane-wave PAW DFT, with waves that fade out about a cutoff of 510 eV and end at 561, the one k-point (¼, ¼, ¼) and 0.01 eV of Gaussian smearing. A learned potential proposed each route, and r²SCAN and HSE06 each relaxed its ends and its elastic band, unless a member's note says otherwise. The other hybrids are single points on HSE06's path, and the other functionals on r²SCAN's. Each member has its own lowest route, so the partner atoms can differ, as well as what the series changes. A route has a start and an end. Each is this route's own local minimum, with the reactants or the products side by side, and their lowest form can lie well under it. Against 10 measured activation energies of H₂'s reaction with dangling bonds and of the H's loss, with zero-point terms, HSE06 was 0.35 eV off on average (16% of their size). That missed our marks, but beat predicting no change between like cases. The others' mean misses were: HISS 0.36 eV (17%), r²SCAN 0.39 eV (18%). At the Si and Ge of a channel, its barriers counted from H₂ in the gas were on average 0.33 eV too low (21%), and its energies to free an H atom 0.48 eV too high (18%). Some of the measured barriers count from H₂ dissolved in the oxide, which could move that first error by 0.1 eV (6%) either way. Those are all in Si, SiGe, SiC or SiO₂, and no other material's, passivant's or step's energy was checked. On HfO₂ on GaAs(110): Its faces' As was allowed to bond to the film's metal but not to O, which sets a large dipole. One As atom there is threefold. In HSE06 the film's bands, and probably its defects' levels with them, lie 1.1 eV lower against the channel than on a cation-terminated (001) face, and the barrier for electrons is 1.0 eV in place of 2.1."], "members": [{"member": "a dangling bond on As, backed by three Ga, at H110, 1.2 Å into the GaAs from interface 2, the lower (110) face of GaAs under HfO₂", "note": "In HSE06 and r²SCAN H218 ends on As9 alone, and not midway in a bond.", "HSE06": 1.44, "HISS": 1.66, "r²SCAN": 1.37, "RPBE": 1.21}, {"member": "a dangling bond on Ga, backed by three As, at H103, 1.0 Å into the GaAs from interface 1, the upper (110) face of GaAs under HfO₂", "note": "In HSE06 and r²SCAN H218 ends on As86 alone, and not midway in a bond.", "HSE06": 1.8, "HISS": 1.98, "r²SCAN": 1.71, "RPBE": 1.58}], "agreement": {"margin": 0.05, "all methods": {"on_each_member's_sign": {"agree": 2, "disagree": 0}, "on_each_pair's_order": {"agree": 1, "disagree": 0}}, "HISS against HSE06": {"on_each_member's_sign": {"agree": 2, "disagree": 0}, "on_each_pair's_order": {"agree": 1, "disagree": 0}, "mean_difference": 0.2, "mean_absolute_difference_as_percent_of_the_mean_size": 12.3, "mean_absolute_difference_in_changes_between_members_as_percent_of_their_mean_size": 11.1}, "r²SCAN against HSE06": {"on_each_member's_sign": {"agree": 2, "disagree": 0}, "on_each_pair's_order": {"agree": 1, "disagree": 0}, "mean_difference": -0.08, "mean_absolute_difference_as_percent_of_the_mean_size": 4.9, "mean_absolute_difference_in_changes_between_members_as_percent_of_their_mean_size": 5.6}, "RPBE against HSE06": {"on_each_member's_sign": {"agree": 2, "disagree": 0}, "on_each_pair's_order": {"agree": 1, "disagree": 0}, "mean_difference": -0.225, "mean_absolute_difference_as_percent_of_the_mean_size": 13.9, "mean_absolute_difference_in_changes_between_members_as_percent_of_their_mean_size": 2.8}}}, {"quantity": "the reverse barrier, in eV", "methods_and_checks": ["Plane-wave PAW DFT, with waves that fade out about a cutoff of 510 eV and end at 561, the one k-point (¼, ¼, ¼) and 0.01 eV of Gaussian smearing. A learned potential proposed each route, and r²SCAN and HSE06 each relaxed its ends and its elastic band, unless a member's note says otherwise. The other hybrids are single points on HSE06's path, and the other functionals on r²SCAN's. Each member has its own lowest route, so the partner atoms can differ, as well as what the series changes. A route has a start and an end. Each is this route's own local minimum, with the reactants or the products side by side, and their lowest form can lie well under it. Against 10 measured activation energies of H₂'s reaction with dangling bonds and of the H's loss, with zero-point terms, HSE06 was 0.35 eV off on average (16% of their size). That missed our marks, but beat predicting no change between like cases. The others' mean misses were: HISS 0.36 eV (17%), r²SCAN 0.39 eV (18%). At the Si and Ge of a channel, its barriers counted from H₂ in the gas were on average 0.33 eV too low (21%), and its energies to free an H atom 0.48 eV too high (18%). Some of the measured barriers count from H₂ dissolved in the oxide, which could move that first error by 0.1 eV (6%) either way. Those are all in Si, SiGe, SiC or SiO₂, and no other material's, passivant's or step's energy was checked. On HfO₂ on GaAs(110): Its faces' As was allowed to bond to the film's metal but not to O, which sets a large dipole. One As atom there is threefold. In HSE06 the film's bands, and probably its defects' levels with them, lie 1.1 eV lower against the channel than on a cation-terminated (001) face, and the barrier for electrons is 1.0 eV in place of 2.1."], "members": [{"member": "a dangling bond on As, backed by three Ga, at H110, 1.2 Å into the GaAs from interface 2, the lower (110) face of GaAs under HfO₂", "note": "In HSE06 and r²SCAN H218 ends on As9 alone, and not midway in a bond.", "HSE06": 1.45, "HISS": 1.66, "r²SCAN": 1.38, "RPBE": 1.21}, {"member": "a dangling bond on Ga, backed by three As, at H103, 1.0 Å into the GaAs from interface 1, the upper (110) face of GaAs under HfO₂", "note": "In HSE06 and r²SCAN H218 ends on As86 alone, and not midway in a bond.", "HSE06": 0.63, "HISS": 0.65, "r²SCAN": 0.53, "RPBE": 0.62}], "agreement": {"margin": 0.05, "all methods": {"on_each_member's_sign": {"agree": 2, "disagree": 0}, "on_each_pair's_order": {"agree": 1, "disagree": 0}}, "HISS against HSE06": {"on_each_member's_sign": {"agree": 2, "disagree": 0}, "on_each_pair's_order": {"agree": 1, "disagree": 0}, "mean_difference": 0.115, "mean_absolute_difference_as_percent_of_the_mean_size": 11.1, "mean_absolute_difference_in_changes_between_members_as_percent_of_their_mean_size": 23.2}, "r²SCAN against HSE06": {"on_each_member's_sign": {"agree": 2, "disagree": 0}, "on_each_pair's_order": {"agree": 1, "disagree": 0}, "mean_difference": -0.085, "mean_absolute_difference_as_percent_of_the_mean_size": 8.2, "mean_absolute_difference_in_changes_between_members_as_percent_of_their_mean_size": 3.7}, "RPBE against HSE06": {"on_each_member's_sign": {"agree": 2, "disagree": 0}, "on_each_pair's_order": {"agree": 1, "disagree": 0}, "mean_difference": -0.125, "mean_absolute_difference_as_percent_of_the_mean_size": 12.0, "mean_absolute_difference_in_changes_between_members_as_percent_of_their_mean_size": 28.0}}}, {"quantity": "the reaction energy, in eV", "methods_and_checks": ["Plane-wave PAW DFT, with waves that fade out about a cutoff of 510 eV and end at 561, the one k-point (¼, ¼, ¼) and 0.01 eV of Gaussian smearing. A learned potential proposed each route, and r²SCAN and HSE06 each relaxed its ends and its elastic band, unless a member's note says otherwise. The other hybrids are single points on HSE06's path, and the other functionals on r²SCAN's. Each member has its own lowest route, so the partner atoms can differ, as well as what the series changes. A route has a start and an end. Each is this route's own local minimum, with the reactants or the products side by side, and their lowest form can lie well under it. Against 10 measured activation energies of H₂'s reaction with dangling bonds and of the H's loss, with zero-point terms, HSE06 was 0.35 eV off on average (16% of their size). That missed our marks, but beat predicting no change between like cases. The others' mean misses were: HISS 0.36 eV (17%), r²SCAN 0.39 eV (18%). At the Si and Ge of a channel, its barriers counted from H₂ in the gas were on average 0.33 eV too low (21%), and its energies to free an H atom 0.48 eV too high (18%). Some of the measured barriers count from H₂ dissolved in the oxide, which could move that first error by 0.1 eV (6%) either way. Those are all in Si, SiGe, SiC or SiO₂, and no other material's, passivant's or step's energy was checked. On HfO₂ on GaAs(110): Its faces' As was allowed to bond to the film's metal but not to O, which sets a large dipole. One As atom there is threefold. In HSE06 the film's bands, and probably its defects' levels with them, lie 1.1 eV lower against the channel than on a cation-terminated (001) face, and the barrier for electrons is 1.0 eV in place of 2.1."], "members": [{"member": "a dangling bond on As, backed by three Ga, at H110, 1.2 Å into the GaAs from interface 2, the lower (110) face of GaAs under HfO₂", "note": "In HSE06 and r²SCAN H218 ends on As9 alone, and not midway in a bond.", "HSE06": -0.01, "HISS": -0.01, "r²SCAN": -0.01, "RPBE": 0.0}, {"member": "a dangling bond on Ga, backed by three As, at H103, 1.0 Å into the GaAs from interface 1, the upper (110) face of GaAs under HfO₂", "note": "In HSE06 and r²SCAN H218 ends on As86 alone, and not midway in a bond.", "HSE06": 1.17, "HISS": 1.33, "r²SCAN": 1.18, "RPBE": 0.97}], "agreement": {"margin": 0.05, "all methods": {"on_each_member's_sign": {"agree": 1, "disagree": 0, "too_close_to_tell": 1}, "on_each_pair's_order": {"agree": 1, "disagree": 0}}, "HISS against HSE06": {"on_each_member's_sign": {"agree": 1, "disagree": 0, "too_close_to_tell": 1}, "on_each_pair's_order": {"agree": 1, "disagree": 0}, "mean_difference": 0.08, "mean_absolute_difference_as_percent_of_the_mean_size": 13.6, "mean_absolute_difference_in_changes_between_members_as_percent_of_their_mean_size": 13.6}, "r²SCAN against HSE06": {"on_each_member's_sign": {"agree": 1, "disagree": 0, "too_close_to_tell": 1}, "on_each_pair's_order": {"agree": 1, "disagree": 0}, "mean_difference": 0.005, "mean_absolute_difference_as_percent_of_the_mean_size": 0.8, "mean_absolute_difference_in_changes_between_members_as_percent_of_their_mean_size": 0.8}, "RPBE against HSE06": {"on_each_member's_sign": {"agree": 1, "disagree": 0, "too_close_to_tell": 1}, "on_each_pair's_order": {"agree": 1, "disagree": 0}, "mean_difference": -0.095, "mean_absolute_difference_as_percent_of_the_mean_size": 17.8, "mean_absolute_difference_in_changes_between_members_as_percent_of_their_mean_size": 17.8}}}, {"quantity": "the top's height over the separated reactants, with the site neutral, any molecule in the gas and any carrier at the band edge of GaAs, in eV", "methods_and_checks": ["Plane-wave PAW DFT, with waves that fade out about a cutoff of 510 eV and end at 561, the one k-point (¼, ¼, ¼) and 0.01 eV of Gaussian smearing. A learned potential proposed each route, and r²SCAN and HSE06 each relaxed its ends and its elastic band, unless a member's note says otherwise. The other hybrids are single points on HSE06's path, and the other functionals on r²SCAN's. Each member has its own lowest route, so the partner atoms can differ, as well as what the series changes. A route has a start and an end. Each is this route's own local minimum, with the reactants or the products side by side, and their lowest form can lie well under it. Against 10 measured activation energies of H₂'s reaction with dangling bonds and of the H's loss, with zero-point terms, HSE06 was 0.35 eV off on average (16% of their size). That missed our marks, but beat predicting no change between like cases. The others' mean misses were: HISS 0.36 eV (17%), r²SCAN 0.39 eV (18%). At the Si and Ge of a channel, its barriers counted from H₂ in the gas were on average 0.33 eV too low (21%), and its energies to free an H atom 0.48 eV too high (18%). Some of the measured barriers count from H₂ dissolved in the oxide, which could move that first error by 0.1 eV (6%) either way. Those are all in Si, SiGe, SiC or SiO₂, and no other material's, passivant's or step's energy was checked. On HfO₂ on GaAs(110): Its faces' As was allowed to bond to the film's metal but not to O, which sets a large dipole. One As atom there is threefold. In HSE06 the film's bands, and probably its defects' levels with them, lie 1.1 eV lower against the channel than on a cation-terminated (001) face, and the barrier for electrons is 1.0 eV in place of 2.1."], "members": [{"member": "a dangling bond on As, backed by three Ga, at H110, 1.2 Å into the GaAs from interface 2, the lower (110) face of GaAs under HfO₂", "note": "In HSE06 and r²SCAN H218 ends on As9 alone, and not midway in a bond.", "HSE06": 1.44, "HISS": 1.66, "r²SCAN": 1.37, "RPBE": 1.21}, {"member": "a dangling bond on Ga, backed by three As, at H103, 1.0 Å into the GaAs from interface 1, the upper (110) face of GaAs under HfO₂", "note": "In HSE06 and r²SCAN H218 ends on As86 alone, and not midway in a bond.", "HSE06": 1.8, "HISS": 1.98, "r²SCAN": 1.71, "RPBE": 1.58}], "agreement": {"margin": 0.05, "all methods": {"on_each_member's_sign": {"agree": 2, "disagree": 0}, "on_each_pair's_order": {"agree": 1, "disagree": 0}}, "HISS against HSE06": {"on_each_member's_sign": {"agree": 2, "disagree": 0}, "on_each_pair's_order": {"agree": 1, "disagree": 0}, "mean_difference": 0.2, "mean_absolute_difference_as_percent_of_the_mean_size": 12.3, "mean_absolute_difference_in_changes_between_members_as_percent_of_their_mean_size": 11.1}, "r²SCAN against HSE06": {"on_each_member's_sign": {"agree": 2, "disagree": 0}, "on_each_pair's_order": {"agree": 1, "disagree": 0}, "mean_difference": -0.08, "mean_absolute_difference_as_percent_of_the_mean_size": 4.9, "mean_absolute_difference_in_changes_between_members_as_percent_of_their_mean_size": 5.6}, "RPBE against HSE06": {"on_each_member's_sign": {"agree": 2, "disagree": 0}, "on_each_pair's_order": {"agree": 1, "disagree": 0}, "mean_difference": -0.225, "mean_absolute_difference_as_percent_of_the_mean_size": 13.9, "mean_absolute_difference_in_changes_between_members_as_percent_of_their_mean_size": 2.8}}}]}